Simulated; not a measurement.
{"formula": "Cs2MnSe2", "space_group": "Ibam", "property": "magnetic ordering temperature, exchange couplings and magnons", "method": {"name": "r²SCAN linear response, with a classical Monte Carlo", "program": "The DFT code and UppASD 6.0.2"}, "notes": ["These values belong to the calculated collinear order, which may well not be the real one, and another order would have others.", "The spins are turned slightly, with all the electrons free to relax, and the energy is mapped on E = −Σ J e·e over pairs of unit vectors, so a positive J favours parallel spins.", "The model leaves out anisotropy, which can hold a collinear order against a small gain.", "The Curie–Weiss temperature is much rougher than an ordering temperature, and can have the wrong sign where couplings compete.", "A coupling's neighbours are the number of such pairs that an atom of its first site has, on average.", "With the same couplings, quantum spins S would have mean-field and Curie–Weiss temperatures (S + 1)/S times as large as these classical ones.", "The remaining notes are on the crystal's structure and ground state.", "Without a U, the gap in r²SCAN+rVV10 of a compound with moments on an open d shell can be several times too narrow.", "r²SCAN+rVV10 can choose the wrong magnetic order, or give one to a crystal that really has none."], "structure": {"cell": {"a": 7.535, "b": 14.323, "c": 6.596}, "sites": [["Cs", "8j", 0.1612, 0.3512, 0], ["Mn", "4a", 0, 0, 0.25], ["Se", "8j", 0.1796, 0.0972, 0]], "relaxed_in": "r²SCAN+rVV10", "starting_structure": "a measured one from the Crystallography Open Database"}, "values": {"neel_temperature_K": null, "mean_field_temperature_K": 490, "curie_weiss_temperature_K": -509, "model_keeps_the_order": false, "magnon_bandwidth_meV": null, "mean_spins_with_what_they_induce_μB": {"Mn": 4.89}, "chief_couplings": [{"pair": "Mn–Mn", "distance_Å": 3.3, "neighbours": 2, "spins": "opposed", "J_meV": -64.4}, {"pair": "Mn–Mn", "distance_Å": 6.6, "neighbours": 2, "spins": "parallel", "J_meV": -1.2}, {"pair": "Mn–Mn", "distance_Å": 8.74, "neighbours": 8, "spins": "parallel", "J_meV": -0.02}, {"pair": "Mn–Mn", "distance_Å": 9.89, "neighbours": 2, "spins": "opposed", "J_meV": -0.13}]}, "ground_state": {"method": "r²SCAN+rVV10", "program": "dft", "energy_above_hull_meV_per_atom": 0, "magnetic_order": "antiferromagnetic"}, "notes_on_the_results": {"notes": ["In this calculation it is an insulator.", "All of one atom's couplings add up to: Mn +127 meV. In such a sum each counts as positive where it favours this order. The model fades them out between 7 and 14 Å, and each sum is of the faded ones, though the chief couplings are given whole. In the model, parallel spins lie 129 meV per spin above this order, with the structure held.", "Cooling periodic samples in UppASD finds nothing that counts as another order, but minimising the model's energy in our own scripts finds a coplanar state, such as a spiral, 0.07 meV per spin below this order. That gain is 0.1% of that state's energy. In that state the Mn–Mn pairs at 8.23 Å that are opposed in this order have a mean cosine of +0.73, and the Mn–Mn pairs at 8.74 Å that are parallel in this order have a mean cosine of −0.37.", "In a classical Monte Carlo (UppASD) a sample that wasn't shaped for the lower state orders at 3.7 K, against 490 K in mean field. Since that state isn't the collinear order that was calculated, only the mean-field figure, which is nearly the same for both, is given as a value. Its couplings of over a twentieth of the strongest join the spins only into chains. The Monte Carlo's figure then rests on what little holds the order together, and on the shape of the sample that was simulated, so it isn't given as a value. Whether and where the real crystal orders would also depend on quantum fluctuations and on the anisotropy, which is left out.", "The response is on a k-mesh of 48 points, with a smearing of 0.05 eV.", "For Cr, Mn, Fe and Ni, r²SCAN's couplings are usually too strong (judging by Alaei et al., arXiv:2504.15764). Classical spins order too low, which partly hides that in the temperature."]}, "run_times": {"this_property": ["r²SCAN single point (10 atoms, 48 k-points, spin-polarised, light settings): 23 s on 4 vCPUs (AMD EPYC).", "r²SCAN single point with exchange couplings (10 atoms, 48 k-points, spin-polarised): 4.5 min on 16 vCPUs (Intel Xeon).", "UppASD, classical Heisenberg Monte Carlo temperature scan with the model's ground state and spin waves (2 spins and 62 couplings per cell, supercells of some thousands of spins): 3.2 min on 2 vCPUs (AMD EPYC).", "Together these used 80 vCPU-minutes."]}}